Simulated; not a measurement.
{"formula": "HfCrSi", "space_group": "Pnma", "property": "magnetic ordering temperature, exchange couplings and magnons", "method": {"name": "r²SCAN linear response, with a classical Monte Carlo", "program": "The DFT code and UppASD 6.0.2"}, "notes": ["The spins are turned slightly, with all the electrons free to relax, and the energy is mapped on E = −Σ J e·e over pairs of unit vectors, so a positive J favours parallel spins.", "The Curie–Weiss temperature is much rougher than an ordering temperature, and can have the wrong sign where couplings compete.", "A coupling's neighbours are the number of such pairs that an atom of its first site has, on average.", "The values leave out spin–orbit coupling.", "The remaining notes are on the crystal's structure and ground state.", "r²SCAN can give a metal moments that are too large, or that the real one lacks, and can choose the wrong order.", "r²SCAN's large moments on Cr made several metals' volumes over 5% too large in our tests."], "caution": "Some of these results are doubtful; see the notes after them.", "values": {"neel_temperature_K": 1050, "mean_field_temperature_K": 1580, "curie_weiss_temperature_K": -1430, "model_keeps_the_order": true, "magnon_bandwidth_meV": 379, "fastest_magnon_speed_km_per_s": 120, "mean_spins_with_what_they_induce_μB": {"Cr": 2.3}, "chief_couplings": [{"pair": "Cr–Cr", "distance_Å": 2.69, "neighbours": 2, "spins": "opposed", "J_meV": -140.1}, {"pair": "Cr–Cr", "distance_Å": 3.65, "neighbours": 2, "spins": "parallel", "J_meV": -13.7}, {"pair": "Cr–Cr", "distance_Å": 4.61, "neighbours": 4, "spins": "opposed", "J_meV": -18.6}, {"pair": "Cr–Cr", "distance_Å": 5.3, "neighbours": 2, "spins": "opposed", "J_meV": -12.0}, {"pair": "Cr–Cr", "distance_Å": 5.77, "neighbours": 4, "spins": "parallel", "J_meV": 8.5}, {"pair": "Cr–Cr", "distance_Å": 6.91, "neighbours": 4, "spins": "opposed", "J_meV": -7.6}, {"pair": "Cr–Cr", "distance_Å": 6.91, "neighbours": 4, "spins": "parallel", "J_meV": 0.9}]}, "structure": {"cell": {"a": 6.634, "b": 3.645, "c": 7.854}, "sites": [["Hf", "4c", 0.034, 0.25, 0.1701], ["Cr", "4c", 0.1316, 0.25, 0.5587], ["Si", "4c", 0.2624, 0.25, 0.8638]], "relaxed_in": "r²SCAN", "starting_structure": "a calculated one from the Materials Project"}, "ground_state": {"method": "r²SCAN", "program": "dft", "energy_above_hull_meV_per_atom": null, "magnetic_order": "antiferromagnetic"}, "notes_on_the_results": {"notes": ["In this calculation it is a metal. The moment on Hf (0.16 μB) counts as induced, and not as a spin. Induced moments are by Hirshfeld's partitioning.", "All of one atom's couplings add up to: Cr +409 meV. In such a sum each counts as positive where it favours this order. The model fades them out between 12 and 24 Å, and each sum is of the faded ones, though the chief couplings are given whole. In the model, parallel spins lie 390 meV per spin above this order, with the structure held.", "In the model this order is stable against every small turn, so no spiral, canting or other order lies lower.", "The magnons are from linear spin-wave theory without anisotropy. The higher magnons would be broadened by the electrons' spin flips.", "The response is on a k-mesh of 500 points, with a smearing of 0.1 eV.", "A metal's distant couplings converge slowly. In our test on 142 metals of up to 16 atoms, by the force theorem, a k-mesh 1.5 times as fine, with the couplings faded out by 36 Å, changed the mean-field temperature by a median 1%. It changed those stiffnesses and magnon speeds that we would give as values by a median 3%, and one in ten by over 14%, and it reversed the order's stability against small turns in 9 of the metals.", "The remaining notes are on the crystal's structure and ground state.", "The energy above the hull isn't given, since it didn't pass our checks.", "Learned potentials relaxed some other structures of this formula and put them higher, and DFT didn't calculate them, so one may still be lower."]}, "run_times": {"this_property": ["r²SCAN single point (12 atoms, 84 k-points, spin-polarised, light settings): 72 s on 4 vCPUs (AMD EPYC).", "r²SCAN single point with exchange couplings (12 atoms, 500 k-points, spin-polarised): 8.9 min on 16 vCPUs (Intel Xeon).", "UppASD, classical Heisenberg Monte Carlo temperature scan with the model's ground state and spin waves (4 spins and 2,448 couplings per cell, supercells of some thousands of spins): 4.9 min on 4 vCPUs (AMD EPYC).", "Together these used 2.8 vCPU-hours."]}}